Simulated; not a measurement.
{"formula": "AgBSe2", "space_group": "P2_1", "property": "one free layer's structure and bands, and the energy to peel it off the crystal", "method": {"name": "r²SCAN+rVV10, with HSE06 for the gap that is marked so", "program": "dft", "known_error": "In our tests its exfoliation energies lay within the wide scatter of measurements for three crystals and 35% under the one measurement for a fourth, the gaps of 11 monolayers were on average a fifth narrower than tunnelling spectra give on a substrate (which itself narrows them), and the ionisation energies of three dichalcogenides were within 0.15 eV of the usual values on a substrate, so that with the narrow gaps their affinities came out 0.4 to 0.6 eV too large, while wide-gap BN's ionisation energy was 1.5 eV too small. Those tests were all without HSE06."}, "notes": ["X lies along the layer's a, and Y along its b.", "The layer's values leave out spin–orbit coupling.", "The shortest contact between the crystal's layers is Se–Se.", "The layer was relaxed with about 14 Å of vacuum between its images, keeping its symmetry, and wasn't tested for distortions or unstable vibrations. Its cell is converged to about 0.3% by its stress, with any steps made between relaxations in fixed cells.", "The space group and the ground state are the bulk crystal's, as are the sizes of the errors in the later notes, though their warnings about the method hold for the layer too.", "The remaining notes are on the crystal's structure and ground state.", "r²SCAN+rVV10 puts Cu's and Ag's filled d levels too high, so such a compound's gap is typically 0.6 to 1.1 eV too narrow, and can close."], "caution": "Some of these results are doubtful; see the notes after them.", "values": {"exfoliation_energy_meV_per_Å2": 18.2, "exfoliation_energy_meV_per_atom": 71, "layer_band_gap_eV": 1.66, "layer_gap_is_direct": false, "layer_least_direct_gap_eV": 1.83, "layer_valence_top_at": "Γ", "layer_conduction_bottom_at": "Y", "layer_band_gap_hse06_eV": 2.19, "layer_ionisation_energy_eV": 5.76, "layer_electron_affinity_eV": 4.1, "layer_magnetic_order": "none", "layer_thickness_between_outermost_nuclei_Å": 3.55, "layer_strain_when_freed_percent": {"least": -2.4, "greatest": 0.1}, "layer_spacing_in_the_crystal_Å": 5.51, "shortest_contact_between_layers_Å": 3.6}, "structure": {"free_layer": {"layer_group_in_its_standard_setting": "p2_111", "cell": {"a": 4.241, "b": 7.143, "gamma": 90.0}, "columns": ["element", "x", "y", "height_Å"], "atoms": [["Ag", 0.5634, 0.1333, -0.294], ["Ag", 0.0634, 0.8667, 0.294], ["B", 0.7083, 0.6333, -0.55], ["B", 0.2083, 0.3667, 0.55], ["Se", 0.6891, 0.8396, -1.774], ["Se", 0.9472, 0.3987, -1.129], ["Se", 0.4472, 0.6013, 1.129], ["Se", 0.1891, 0.1604, 1.774]], "relaxed_in": "r²SCAN+rVV10"}, "bulk_crystal": {"cell": {"a": 5.525, "b": 4.238, "c": 7.32, "beta": 94.06}, "sites": [["Ag", "2a", 0.0742, 0, 0.1395], ["B", "2a", 0.0904, 0.8526, 0.6363], ["Se", "2a", 0.2084, 0.6208, 0.4152], ["Se", "2a", 0.3079, 0.8602, 0.8522]], "relaxed_in": "r²SCAN+rVV10", "starting_structure": "a calculated one from the Alexandria database"}}, "ground_state": {"method": "r²SCAN+rVV10", "program": "dft", "energy_above_hull_meV_per_atom": 104, "magnetic_order": "none"}, "notes_on_the_results": {"notes": ["Where the edges lie is less sure than the gap, since other valleys may come close.", "In HSE06, by the DFT code, at the same positions and without spin–orbit coupling, the layer's gap is 2.19 eV, indirect by 0.20 eV. The crystal's gap in HSE06 is 1.73 eV.", "The remaining notes are on the crystal's structure and ground state.", "Another structure of this formula, one built by analogy with a form of CuBSe₂, in space group I-42d, lies 58 meV per atom below the crystal."]}, "run_times": {"this_property": ["r²SCAN+rVV10 single point, 12 runs (8 atoms): from 14 s to 20 s (both of those: 120 k-points) on 4 vCPUs (AMD EPYC), summing to 3.4 min.", "r²SCAN+rVV10 relaxation in a fixed cell, 5 runs (8 atoms, 24 k-points, cell with vacuum): from 8 s (4 steps) to 13 s (6 steps) on 16 vCPUs (AMD EPYC), summing to 51 s.", "r²SCAN+rVV10 single point with band energies, 3 runs (8 atoms, 24 k-points, cell with vacuum): from 13 s (bands at 44 k-points) to 19 s (bands at 54 k-points) on 16 vCPUs (AMD EPYC), summing to 45 s.", "HSE06 single point with band energies, 2 runs (8 atoms): 26 s (96 k-points, bands at 2 k-points) and 29 s (18 k-points, bands at 3 k-points, cell with vacuum) on 16 vCPUs (AMD EPYC).", "Together these used 54 vCPU-minutes."]}}